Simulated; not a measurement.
{"formula": "SrZn11", "space_group": "I4_1/amd", "property": "relaxed structure and formation energy", "method": {"name": "r²SCAN", "program": "dft", "known_error": "On alloys and other crystals with few anions or none in our tests, it missed measured formation enthalpies by 0.05 eV per atom and volumes by 1.5% on average. Its competing phases and elements may have used one too. Put on one zero, their energies agreed within 0.13 meV per atom in nine of ten, but about one magnetic run in fifty ended in another state."}, "notes": ["A learned potential took the relaxation's first steps, and DFT finished it. No distortion of lower symmetry was looked for, except any that an order of spins or orbitals brings, so the crystal may be unstable against one.", "The hull is built from a list of measured and predicted phases of these elements, in the same method. Most of those were relaxed by a learned potential and then loosely by DFT, which in a few left the potential's cell as it was.", "The states at the Fermi level are averaged over about 0.1 eV.", "A label such as Zn1 counts that element's sites, in the structure's order.", "The formation energy is relative to fcc Sr (ferromagnetic in r²SCAN, unlike the real metal; the moments lower it by about 8 meV per atom) and hcp Zn."], "structure": {"origin_choice": 2, "cell": {"a": 10.594, "c": 6.801}, "sites": [["Sr", "4a", 0, 0.75, 0.125], ["Zn", "4b", 0, 0.25, 0.375], ["Zn", "8d", 0, 0, 0.5], ["Zn", "32i", 0.1231, 0.0431, 0.1817]], "relaxed_in": "r²SCAN", "before_relaxation": {"source": "a measured one from the Crystallography Open Database", "space_group": "I4_1/amd", "origin_choice": 2, "cell": {"a": 10.749, "c": 6.899}, "sites": [["Sr", "4a", 0, 0.75, 0.125], ["Zn", "4b", 0, 0.25, 0.375], ["Zn", "8d", 0, 0, 0.5], ["Zn", "32i", 0.1222, 0.0435, 0.1814]]}}, "values": {"formation_energy_eV_per_atom": -0.208, "energy_above_hull_meV_per_atom": 16, "cohesive_energy_eV_per_atom": 1.71, "band_gap_eV": 0.0, "states_at_fermi_level_per_eV_per_atom": 0.16, "unenhanced_sommerfeld_coefficient_mJ_per_K2_per_mol_of_atoms": 0.39, "density_g_per_cm3": 7.02, "volume_Å3_per_atom": 15.9, "magnetic_order": "none", "dimensions_of_bonding": 3, "is_polar": false, "nearest_neighbours_Å": {"Zn–Zn": 2.57, "Sr–Zn": 3.29}, "neighbours": {"Sr": "22 Zn at 3.29 to 3.68 Å", "Zn1": "12 Zn (4 at 2.78 and 8 at 2.87 Å) and 2 Sr at 3.40 Å", "Zn2": "10 Zn (4 at 2.57, 4 at 2.61 and 2 at 2.78 Å) and 2 Sr at 3.68 Å", "Zn3": "10 Zn at 2.57 to 2.91 Å and 2 Sr at 3.29 and 3.39 Å"}, "lowest_mixture_of_other_formulas": [{"formula": "Sr4Zn51", "space_group": "R-3", "share_of_atoms": 0.887, "formation_energy_eV_per_atom": -0.219, "structure_is_from": "the Materials Project"}, {"formula": "SrZn5", "space_group": "Pnma", "share_of_atoms": 0.113, "formation_energy_eV_per_atom": -0.26, "structure_is_from": "the Materials Project"}], "energy_above_that_mixture_meV_per_atom": 16}, "measured": ["Measured at 298 K: a = 10.749 Å and c = 6.899 Å (Kal et al., Acta Crystallographica C, 2007; COD 2016186). The relaxed volume is 4.2% smaller. In the measured cell, the relaxed fractional coordinates put every atom within 0.02 Å of its measured place.", "Measured: volume 16.61 Å³/atom (298 K, diffraction)."], "notes_on_the_results": {"notes": ["Learned potentials relaxed some other structures of this formula and put them higher, and DFT didn't calculate them. The nearest is in space group Pm-3m, and is estimated to lie about 60 meV per atom higher.", "The relaxed crystal is itself among the listed phases, one from the Materials Project, and the Materials Project or the COD lists a sample in its space group.", "No lower state came from starting with parallel spins."]}, "run_times": {"relaxation_and_ground_state": ["r²SCAN single point, 5 runs (24 atoms): from 19 s (32 k-points, spin-polarised) to 33 s (96 k-points, light settings) on 4 vCPUs, summing to 2.2 min.", "r²SCAN relaxation (24 atoms, 96 k-points, 5 steps): 41 s on 4 vCPUs (Intel Xeon 6975P-C).", "r²SCAN single point with band energies (24 atoms, 160 k-points, bands at 81 k-points): 68 s on 4 vCPUs (Intel Xeon Platinum 8488C).", "Together these used 16 vCPU-minutes."]}}